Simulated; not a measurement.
{"formula": "Ba5V2O4S8", "space_group": "Cmce", "property": "spin–orbit splittings at the band edges", "method": {"name": "r²SCAN with spin–orbit coupling", "program": "dft", "known_error": "In our tests on 11 semiconductors with no atom heavier than tellurium, r²SCAN's split-off energies were typically 5% under the measured ones (in Carrier and Wei, arXiv:cond-mat/0403409), while its gaps are usually too narrow, and its spin splittings have had only one test against measurement (Sakano et al., arXiv:1205.3005)."}, "notes": ["The bands, and so the gap, were made self-consistent with spin–orbit coupling, with no atom moved.", "The crystal has an inversion, which with time reversal keeps every level twofold, so no band's spins are split.", "Coordinates of k are in the reciprocal axes of the conventional cell.", "The remaining notes are on the crystal's structure and ground state.", "The gap in r²SCAN is typically 20 to 30% too narrow, by our tests."], "structure": {"cell": {"a": 9.867, "b": 18.455, "c": 10.089}, "sites": [["Ba", "4a", 0, 0, 0], ["Ba", "8e", 0.25, 0.195, 0.25], ["Ba", "8f", 0, 0.108, 0.5861], ["V", "8f", 0, 0.2148, 0.974], ["O", "8f", 0, 0.2072, 0.3907], ["O", "8f", 0, 0.2407, 0.1326], ["S", "16g", 0.1073, 0.0392, 0.3007], ["S", "16g", 0.1796, 0.1506, 0.9291]], "relaxed_in": "r²SCAN", "starting_structure": "a calculated one from the Open Quantum Materials Database"}, "values": {"r²SCAN_gap_without_the_coupling_eV": 1.39, "r²SCAN_gap_with_the_coupling_eV": 1.39, "valence_top_at": "near k = (0, 0.33, 0)", "conduction_bottom_at": "zone-boundary point k = (0, 1, 0)", "valence_spin_splitting_meV": 0, "valence_spin_splitting_coefficient_α_eV_Å": 0, "conduction_spin_splitting_meV": 0, "conduction_spin_splitting_coefficient_α_eV_Å": 0}, "ground_state": {"method": "r²SCAN", "program": "dft", "energy_above_hull_meV_per_atom": 0, "magnetic_order": "none"}, "notes_on_the_results": {"notes": ["Without the coupling, neither edge is a threefold level that lies clear of the other bands, so no split-off energy is given."]}, "run_times": {"this_property": ["r²SCAN+SOC single point with band energies (38 atoms, 3×3×3 k-mesh, with a search for the band edges over many further k-points): 53 s on 16 vCPUs (AMD EPYC)."]}}